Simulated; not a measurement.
{"material": "amorphous C₈₅B₁₅ at 3.274 g/cm³", "nominal_atomic_percent": {"B": 15.0, "C": 85.0}, "how_its_cells_were_made": "Learned potentials (NEPs) cooled 6 melts of about 100 atoms (starting temperature 5600 to 6400 K) at 12 to 56 K/ps, at the stated density. Of several coolings of each, the amorphous one of lowest energy was annealed by the learned potential PET-MAD. The amorphous ones were 6 from NEP89. VASP, in r²SCAN+rVV10 without spin, then relaxed each glass's atoms at 0 K. Springs hindered gas molecules from forming while it was hot. The density is an input. So fast a quench leaves far more dangling bonds than a real film has, and the composition may really crystallise or unmix.", "cell": "Number 4 of 6. One cell's values scatter about the glass's.", "atoms_in_the_cell": {"B": 14, "C": 83}, "structure": {"method": "A learned potential's quench, last relaxed in r²SCAN+rVV10 by our DFT code.", "cubic_cell_side_angstrom": 8.351, "positions_angstrom": {"B": [[3.57, 2.93, 7.25], [3.28, 4.26, 3.09], [6.04, 6.62, 8.06], [5.61, 3.48, 5.31], [0.98, 1.31, 1.37], [3.28, 6.06, 7.96], [1.81, 7.84, 3.46], [6.43, 0.47, 0.73], [3.6, 2.96, 4.98], [1.8, 6.82, 7.68], [2.58, 2.0, 3.68], [8.06, 3.6, 5.48], [4.1, 0.76, 5.43], [3.48, 7.31, 6.84]], "C": [[1.54, 0.51, 6.21], [0.1, 5.46, 0.71], [1.35, 3.45, 0.49], [5.12, 0.68, 6.64], [2.16, 2.37, 1.12], [7.32, 0.69, 5.67], [3.16, 6.7, 3.53], [7.04, 3.0, 0.69], [6.21, 5.6, 0.95], [1.17, 2.24, 4.35], [4.04, 5.92, 6.67], [7.83, 7.42, 2.11], [2.52, 2.83, 6.07], [2.3, 5.51, 3.06], [4.28, 2.23, 2.12], [5.75, 7.27, 5.05], [0.68, 7.75, 1.25], [4.61, 2.16, 0.83], [8.19, 7.0, 6.21], [0.67, 3.72, 4.1], [0.27, 8.26, 5.59], [3.29, 1.99, 0.13], [0.54, 0.42, 0.18], [1.18, 6.46, 0.72], [1.94, 5.51, 1.63], [8.11, 1.51, 2.32], [7.92, 4.68, 7.84], [3.18, 5.1, 5.78], [5.89, 1.9, 7.19], [5.92, 1.99, 0.31], [7.43, 2.86, 2.16], [7.43, 5.98, 1.68], [3.13, 5.11, 0.77], [5.31, 5.12, 1.98], [1.9, 5.89, 5.31], [0.06, 3.22, 8.05], [7.15, 7.46, 7.24], [5.67, 4.33, 7.38], [8.3, 7.22, 3.45], [1.91, 8.3, 2.05], [5.16, 7.84, 0.46], [5.42, 4.8, 4.56], [0.89, 4.43, 1.5], [3.93, 4.42, 4.61], [5.41, 7.79, 3.81], [7.47, 5.13, 2.95], [4.28, 7.72, 1.59], [8.17, 5.89, 4.03], [0.48, 8.3, 4.15], [2.57, 4.1, 6.69], [7.56, 0.4, 7.94], [4.07, 4.67, 1.82], [3.06, 8.25, 1.26], [7.02, 0.44, 2.14], [6.74, 2.79, 4.58], [2.87, 8.18, 5.67], [2.91, 2.63, 2.38], [6.24, 8.12, 6.12], [0.05, 2.52, 6.69], [2.58, 7.12, 4.73], [3.05, 0.53, 8.27], [1.24, 5.2, 4.14], [5.45, 5.68, 6.85], [5.14, 1.92, 3.2], [7.35, 1.51, 6.86], [4.08, 1.74, 4.28], [1.33, 1.99, 5.93], [1.7, 0.11, 7.63], [0.99, 6.08, 6.48], [4.32, 8.3, 7.69], [5.18, 3.16, 6.77], [7.09, 1.38, 4.43], [6.55, 4.35, 0.14], [0.02, 3.94, 2.67], [6.31, 3.1, 3.19], [6.12, 0.7, 3.35], [4.41, 7.24, 2.93], [6.05, 4.61, 3.19], [0.11, 1.34, 3.75], [7.5, 5.93, 5.41], [5.97, 5.89, 5.41], [8.21, 4.95, 6.38], [2.44, 4.18, 8.08]]}}, "density": {"method": "It's an input.", "g_per_cm3": 3.27}, "pressure": {"method": "The static pressure at that density, in r²SCAN+rVV10 by our DFT code.", "known_error": "It was within 1.5 GPa of VASP's in 19 films. It depends on the quench, and isn't a prediction of a deposited film's stress.", "caution": "Some of these results are doubtful; see the notes after them.", "gpa": 28.4, "notes_on_the_results": {"caution": ["At this density the quenched network is strongly compressed, so the values below aren't those of a film that is free of stress."]}}, "thermal_conductivity": {"method": "Calculated by the harmonic theory of Allen and Feldman, in r²SCAN+rVV10 without spin, by our plane-wave PAW DFT code. That relaxed the cell's atoms again at its volume, to 0.003 eV/Å, and found its force constants by perturbation theory, at 500 eV and the k-point (¼, ¼, ¼). They were interpolated to 4×4×4 wavevectors. The long-ranged forces of the Born charges are left out in this cell, where the filled and empty levels at that k-point, which may be a defect's, lie within 0.5 eV, and the levels there are smeared by 0.05 eV. A mode's diffusivity sums its couplings to the others by the heat flux, and we gave that sum's delta function a Gaussian's standard deviation of 3.2 meV, which is four spacings of the lower half of the modes. The modes have Bose–Einstein statistics, and the structure is frozen at every temperature. Anharmonicity, the long free paths of sound waves, any electrons' heat and a film's interfaces are left out.", "known_error": "It failed its check, and can read far too low. For 17 films of silicon nitride, silicon and carbon at room temperature, it gave a median 0.7 of the measured value, and 0.4 to 1.0 for eight in ten. It told them apart no better than one constant does. Hydrogenated silicon came out at a third of the measured value, and a bulk diamond-like carbon at under a tenth. Three carbon films read 0.8 to 1.5 at room temperature, and 0.4 to 0.9 at 100 K.", "cautions": ["Some of these results are doubtful; see the notes after them."], "at_300_k_w_per_m_k": 2.29, "along_x_y_and_z_at_300_k_w_per_m_k": [2.11, 2.09, 2.66], "by_temperature_w_per_m_k": {"100 K": 0.445, "150 K": 0.908, "200 K": 1.41, "250 K": 1.88, "300 K": 2.29, "400 K": 2.92, "500 K": 3.34, "600 K": 3.63}, "notes_on_the_results": {"cautions": ["In this cell, halving or doubling the Gaussian changes the value at 300 K by 15%.", "In this cell, halving or doubling the Gaussian changes the value at 100 K by 45%."]}}, "run_times": ["r²SCAN+rVV10 relaxation, perturbation theory and Allen–Feldman sums in our DFT code (97 atoms): 237 s on 16 vCPUs (AMD EPYC)."]}